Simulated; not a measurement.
{"property": "XPS core-level shifts at a defect", "host": "hafnon, HfSiO₄", "formula": "HfSiO4", "space_group": "I4_1/amd", "defect": "an interstitial H", "symbol": "H_i(+1)", "charge": 1, "series": ["Core-level shifts of the host's atoms around an interstitial guest in hafnon, HfSiO₄"], "method": "Every value is calculated by DFT, and not measured, in the plane-wave PAW program VASP 6.6.1. The cell has 180 sites, on a lattice from r²SCAN in our DFT code, with one mean-value k-point, a cutoff of 410 eV and the PAW files H, Hf_sv_GW, O and Si_GW. The start is the lowest state of this charge in an earlier search of many sites, shapes and spins, in r²SCAN and HSE06. Its relaxation is in the meta-GGA r²SCAN, as a closed shell. That state's bonds, charges and core levels are used to choose at most three atoms, within 5.5 Å of the defect. On that structure, r²SCAN, the screened hybrid HSE06 and the GGA PBEsol give each one's binding energy as the difference of two total energies (ΔSCF), without and with a whole core hole. Its electron leaves the cell, the valence electrons relax, and the atoms and the other core electrons are held. The hole has no spin, and there is no spin–orbit coupling. Such an energy holds a constant of the PAW file, so only its shift is given, from a reference in the same supercell. Our own code aligns each cell with the perfect one by its far atoms' core levels, and takes out the potential of a charged defect's images, as Kumagai and Oba's point charges (Phys. Rev. B 89, 195205) in the crystal's calculated static permittivity. Bader charges are from critic2, with the smooth valence density summed in the whole density's basins, so they can differ from all-electron ones. The warm-ups start from neutral atoms' density, which in a charged cell draws a harmless warning from VASP's mixer (BRMIX).", "definitions": "A positive shift is to a higher binding energy. It's that between two peaks of one sample, with one Fermi level, in the limit of few defects. A defect that moves the Fermi level also moves all the peaks together, which isn't counted. A charged defect's own potential is counted, with no screening by free carriers or by a nearby defect of the other sign. The initial-state part is from the Kohn–Sham core level in the ground state, and the screening part is the rest, which is negative where the electrons screen the hole better than at the reference. The final state is the one that an SCF with a closed shell reached, and there are no satellites, widths or intensities. Few atoms lie beside a dilute defect, so a shift doesn't show that its peak could be seen. A small v is a vacancy.", "lab_check": "This method missed its lab check, whose mark was a mean miss of 25%. On 36 shifts of a host's atom with one or two known bonds changed, r²SCAN's mean miss was 0.63 eV, or 56% of the measured shifts' mean size (59% in HSE06 and 52% in PBEsol). Of the 34 that were measured at 0.3 eV or more, it gave 33 the right sign and 1 almost no shift, but it gave the smaller shift of Si–H in silicon the wrong sign. All are lines of O, C, Si, Ge or As, so no metal's line was checked, and none was measured at a lone defect in a bulk crystal. They are of the same bond at a surface, at an interface or in a film, where its strain, screening and charge differ. Our shift was too large in 13 of the 14 where our defect was charged (mostly O–H), and too small in 15 of the 22 where it was neutral. On 6 shifts between two forms of a guest, mostly in heavily doped or implanted samples, r²SCAN's mean miss was 2.55 eV (89%), with every sign right. Most of that miss is from two shifts in SiO₂ between forms of opposite charge, which it made about 2.5 times too large.", "known_error": "In our tests in r²SCAN, a cell about twice as large moved 35 shifts at 16 charged defects by a mean 0.02 eV (1.5% of their mean size) and at most 0.08, and 12 shifts at 6 neutral ones by a mean 0.04 eV (6%) and at most 0.15, at a deep defect in silicon. A cutoff of 600 eV with harder PAW files for the light elements moved 20 shifts by a mean 0.01 eV (0.7%). Like atoms' core levels in the perfect cells differ by up to 0.04 eV, and mostly by under 0.01, so a shift of under 0.1 eV means little. Searching 61 defects again, with three times the random moves, found a lower state at 7 of their 183 stable charges (4%).", "notes": ["H has no core level.", "In our tests on a few gas molecules, the frozen core of this PAW file for Si made Si 2p shifts about 10% larger than all-electron ΔSCF's in PySCF with bonds to F or Cl, and about 20% with bonds to O.", "In our tests on a few gas molecules, this PAW file for Hf, with its frozen core, made Hf 4f shifts from the HfO₂ molecule's line about 0.3 eV (19%) larger than all-electron ΔSCF's in PySCF."], "lines": [{"line": "O 1s", "atom": "O2", "which": "an O that is bonded to H, and is on or near a site of its own, 1.0 Å from the nearest part of the defect", "neighbours_in_r²SCAN": "1 H at 1.00 Å, 1 Si at 1.71 Å and 2 Hf at 2.29 to 2.48 Å", "Bader_charge_in_r²SCAN_e": -1.47, "against": "the line of O in the perfect crystal", "shift_eV": {"r²SCAN": 2.81, "HSE06": 2.83, "PBEsol": 2.63}, "agreement_between_methods": "The three methods agree on the sign. They span 0.20 eV, or 7% of their mean size.", "parts_in_r²SCAN_eV": {"initial_state": 2.37, "screening": 0.44}, "alignment_and_images_included_in_r²SCAN_eV": 0.29, "reference_sites_in_r²SCAN": [{"neighbours": "1 Si at 1.62 Å and 2 Hf at 2.12 to 2.26 Å", "Bader_charge_e": -1.48}]}, {"line": "Si 2p", "atom": "Si4", "which": "of the Si at and around the defect, the one with the largest initial-state shift, which is on or near a site of its own, 2.2 Å from the nearest part of the defect", "neighbours_in_r²SCAN": "4 O at 1.60 to 1.71 Å", "Bader_charge_in_r²SCAN_e": 3.18, "against": "the line of Si in the perfect crystal", "shift_eV": {"r²SCAN": 0.89, "HSE06": 0.91, "PBEsol": 0.85}, "agreement_between_methods": "The three methods agree on the sign. They span 0.06 eV, or 7% of their mean size.", "parts_in_r²SCAN_eV": {"initial_state": 0.85, "screening": 0.04}, "alignment_and_images_included_in_r²SCAN_eV": 0.28, "reference_sites_in_r²SCAN": [{"neighbours": "4 O at 1.62 Å", "Bader_charge_e": 3.19}]}, {"line": "Hf 4f", "atom": "Hf10", "which": "of the Hf at and around the defect, the one with the largest initial-state shift, which is on or near a site of its own, 2.5 Å from the nearest part of the defect", "neighbours_in_r²SCAN": "8 O at 2.04 to 2.29 Å and 1 H at 2.53 Å", "Bader_charge_in_r²SCAN_e": 2.72, "against": "the line of Hf in the perfect crystal", "shift_eV": {"r²SCAN": 0.47, "HSE06": 0.48, "PBEsol": 0.45}, "agreement_between_methods": "The three methods agree on the sign. They span 0.03 eV, or 6% of their mean size.", "parts_in_r²SCAN_eV": {"initial_state": 0.48, "screening": -0.01}, "alignment_and_images_included_in_r²SCAN_eV": 0.28, "reference_sites_in_r²SCAN": [{"neighbours": "8 O at 2.12 to 2.26 Å", "Bader_charge_e": 2.74}]}], "structure_in_r²SCAN": {"shape": "One H lies between the sites, with 1 O at 1.00 Å.", "largest_force_eV_per_Å": 0.02, "triplet_above_the_closed_shell_at_this_structure_and_k_point_eV": 6.08, "nearest_and_most_shifted_atoms": {"columns": "atom, x, y and z (Å from the defect's middle), Bader charge (e), and initial-state shift (eV; Hf 4f, O 1s and Si 2p) from its own site in the perfect crystal, or for one of the defect's own atoms from its reference", "rows": ["H1 0.000 0.000 0.000 +0.68 –", "O2 -0.986 0.129 0.084 -1.47 +2.37", "O3 1.835 0.139 -0.416 -1.50 +0.59", "Si4 -1.278 1.474 -0.928 +3.18 +0.85", "O5 0.762 -1.942 1.044 -1.48 +0.35", "O6 0.776 1.390 1.719 -1.48 +0.40", "O7 -0.074 -1.985 -1.272 -1.48 +0.31", "O8 -0.068 1.463 -1.983 -1.49 +0.47", "Si9 1.999 1.379 0.642 +3.18 +0.39", "Hf10 -1.317 -2.070 0.633 +2.72 +0.48", "O11 -1.319 2.563 0.246 -1.49 +0.58", "O12 -1.296 -0.720 2.484 -1.49 +0.36", "Hf13 -1.283 1.400 2.197 +2.73 +0.47", "Hf14 2.013 -1.965 -0.869 +2.73 +0.30", "O15 2.021 2.570 -0.455 -1.48 +0.31", "Si16 -1.288 -1.943 -2.356 +3.19 +0.29", "O17 -2.517 1.336 -1.923 -1.49 +0.50", "O18 -1.301 -4.063 0.220 -1.46 +0.51"]}, "primitive_cell_Å": ["3.2906 3.2906 2.9854", "-3.2906 -3.2906 2.9854", "3.2906 -3.2906 -2.9854"], "supercell_matrix": [[3, 1, 1], [-1, 0, 2], [-2, -3, -2]], "nearest_image_Å": 13.7}, "run_times": ["r²SCAN relaxation in VASP, with core levels and a triplet's single point (181 atoms): 1,358 s on 16 vCPUs (AMD EPYC).", "r²SCAN relaxation of the perfect cell in VASP, with core levels (180 atoms): 632 s on 16 vCPUs (AMD EPYC).", "r²SCAN single point in VASP, and its Bader charges in critic2, 2 runs (180 to 181 atoms): 389 to 465 s each on 16 vCPUs (AMD EPYC, Intel Xeon).", "r²SCAN single points without a core hole and with each, in VASP, from a semilocal warm-up, 4 runs (180 to 181 atoms): 908 to 1,240 s each on 16 vCPUs (AMD EPYC).", "HSE06 single point without a core hole, in VASP, from a semilocal warm-up, 2 runs (180 to 181 atoms): 2,064 to 2,858 s each on 16 vCPUs (AMD EPYC).", "HSE06 single point with a core hole, in VASP, from a semilocal warm-up, 6 runs (180 to 181 atoms): 2,060 to 2,689 s each on 16 vCPUs (AMD EPYC, Intel Xeon).", "PBEsol single points without a core hole and with each, in VASP, from a semilocal warm-up, 4 runs (180 to 181 atoms): 298 to 1,388 s each on 16 vCPUs (AMD EPYC).", "PBEsol single point without a core hole, in VASP, from a semilocal warm-up (180 atoms): 259 s on 16 vCPUs (AMD EPYC)."]}